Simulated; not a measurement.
{"formula": "Cs2KRhF6", "space_group": "Fm-3m", "property": "Seebeck coefficient against doping and temperature", "of": {"carriers": "holes"}, "method": {"name": "Boltzmann equation at a constant relaxation time, on r²SCAN's bands with spin–orbit coupling", "program": "The DFT code and BoltzTraP2 26.3.1", "known_error": "In our only tests with gaps over 1 eV in r²SCAN, on three oxides and TiCoSb, whose gaps reach 2.2 eV, it fell short of all 14 measured coefficients, typically by a third."}, "notes": ["BoltzTraP2 interpolated the bands from 29 k-points that symmetry leaves distinct, and misses further points near the edges by about 1 meV.", "Each mass is that of one parabolic band with as many holes and the same conductivity or Seebeck coefficient.", "While one sign of carrier conducts, the coefficient depends on how the relaxation time changes with energy, and not on its length. The second set of values has scattering in proportion to the density of states, which in doped crystals missed measurements by more, nearly always falling short, and sometimes had the wrong sign.", "Doping only moves the Fermi level in the static crystal's bands, which is crude at 10²¹ per cm³. Phonon drag and polarons are left out, and whether the crystal can be so doped or so heated isn't calculated.", "The remaining notes are on the crystal's structure and ground state.", "In our tests on compounds of Rh, Ir, Pd, Pt or Au with oxygen or a halogen, the gap in r²SCAN was typically 30 to 50% narrower than HSE06's, which may itself be too wide."], "caution": "Some of these results are doubtful; see the notes after them.", "structure": {"cell": {"a": 9.062}, "sites": [["Cs", "8c", 0.25, 0.25, 0.25], ["K", "4a", 0, 0, 0], ["Rh", "4b", 0.5, 0.5, 0.5], ["F", "24e", 0.2804, 0, 0]], "relaxed_in": "r²SCAN", "starting_structure": "a calculated one from the Materials Project"}, "values": {"net_doping_per_cm3": [1e+18, 1e+19, 1e+20, 1e+21], "seebeck_coefficient_microvolt_per_K": {"300 K": [811, 613, 414, 208], "600 K": [837, 638, 440, 239], "900 K": [882, 684, 485, 288]}, "seebeck_coefficient_with_scattering_by_density_of_states_microvolt_per_K": {"300 K": [839, 640, 442, 238], "600 K": [857, 658, 459, 258], "900 K": [896, 698, 499, 301]}, "conductivity_over_relaxation_time_1e18_per_ohm_m_s": {"300 K": [0.00012, 0.0012, 0.012, 0.11], "600 K": [6.9e-05, 0.00069, 0.0069, 0.065], "900 K": [5.6e-05, 0.00056, 0.0056, 0.053]}, "fermi_level_below_the_valence_band_top_eV": {"300 K": [-0.23, -0.17, -0.11, -0.05], "600 K": [-0.47, -0.35, -0.23, -0.11], "900 K": [-0.71, -0.53, -0.36, -0.17]}, "conductivity_mass_in_electron_masses": {"300 K": [230, 230, 230, 250], "600 K": [410, 410, 410, 440], "900 K": [510, 510, 510, 530]}, "seebeck_mass_in_electron_masses": {"300 K": [12, 12, 12, 10], "600 K": [7.1, 7.1, 7.1, 6.7], "900 K": [6.8, 6.8, 6.7, 6.7]}, "highest_power_factor_over_relaxation_time_1e10_W_per_m_K2_s": {"300 K": 0.49, "600 K": 0.37, "900 K": 0.44}, "doping_at_that_power_factor_per_cm3": {"300 K": 1e+21, "600 K": 1e+21, "900 K": 1e+21}, "seebeck_coefficient_at_that_power_factor_microvolt_per_K": {"300 K": 208, "600 K": 239, "900 K": 288}, "gap_of_these_bands_eV": 2.65}, "ground_state": {"method": "r²SCAN", "program": "dft", "energy_above_hull_meV_per_atom": 0, "magnetic_order": "none"}, "notes_on_the_results": {"notes": ["The holes are so heavy that they may hop rather than move in bands, which the calculation assumes.", "The bands have a gap of 2.65 eV, against a gap of 2.75 eV without spin–orbit coupling.", "Within 0.3 eV of their top, the valence bands have maxima at X (one valley), at X (3 valleys, 0.20 eV lower) and at Γ (one valley, 0.25 eV lower). Valleys with a barrier of under 15 meV between them count as one.", "The highest power factor is sought among the dopings of 10¹⁷ to 10²¹ per cm³ that give the coefficient the carriers' own sign, and leave the Fermi level within 0.5 eV of the gap. At 300, 600 and 900 K it is still rising at one of those limits."]}, "run_times": {"this_property": ["r²SCAN+SOC single point with band energies, 2 runs (10 atoms, 4×4×4 k-mesh): 7 s (bands at 16 k-points) and 11 s (bands at 37 k-points) on 16 vCPUs (AMD EPYC).", "BoltzTraP2, band interpolation and Boltzmann transport (10 atoms, 5 bands, 29 irreducible k-points): 6 s on 4 vCPUs (AMD EPYC).", "BoltzTraP2, band interpolation and search for valleys (10 atoms, 5 bands, 29 irreducible k-points): 3 s on 4 vCPUs (AMD EPYC).", "Together these used 5.4 vCPU-minutes."]}}